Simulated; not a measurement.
{"formula": "AgCuCdGeSe4", "space_group": "I-4", "property": "spin–orbit splittings at the band edges", "method": {"name": "r²SCAN with spin–orbit coupling", "program": "dft", "known_error": "In our tests on 11 semiconductors with no atom heavier than tellurium, r²SCAN's split-off energies were typically 5% under the measured ones (in Carrier and Wei, arXiv:cond-mat/0403409), while its gaps are usually too narrow, and its spin splittings have had only one test against measurement (Sakano et al., arXiv:1205.3005)."}, "notes": ["The bands, and so the gap, were made self-consistent with spin–orbit coupling, with no atom moved.", "The remaining notes are on the crystal's structure and ground state.", "r²SCAN+rVV10 puts Cu's and Ag's filled d levels too high, so such a compound's gap is typically 0.6 to 1.1 eV too narrow, and can close."], "caution": "Some of these results are doubtful; see the notes after them.", "values": {"r²SCAN_gap_without_the_coupling_eV": 0.16, "r²SCAN_gap_with_the_coupling_eV": 0.11, "valence_top_at": "Γ", "conduction_bottom_at": "Γ", "valence_spin_splitting_meV": 3, "valence_spin_splitting_coefficient_α_eV_Å": 0.46, "conduction_spin_splitting_meV": 2, "conduction_spin_splitting_coefficient_α_eV_Å": 0.56}, "structure": {"cell": {"a": 5.861, "c": 11.313}, "sites": [["Ag", "2a", 0, 0, 0], ["Cu", "2b", 0, 0, 0.5], ["Cd", "2c", 0, 0.5, 0.25], ["Ge", "2d", 0, 0.5, 0.75], ["Se", "8g", 0.2133, 0.2544, 0.6222]], "relaxed_in": "r²SCAN+rVV10", "starting_structure": "a calculated one from the Open Quantum Materials Database"}, "ground_state": {"method": "r²SCAN+rVV10", "program": "dft", "energy_above_hull_meV_per_atom": 13, "magnetic_order": "none"}, "notes_on_the_results": {"notes": ["In so narrow a gap the coupling may have inverted the bands, which this calculation doesn't check.", "r²SCAN's gap with the coupling, 0.11 eV, is well under HSE06's with spin–orbit coupling, 0.73, which can make the spin splittings many times too large.", "Without the coupling, the valence edge at Γ has three levels within 126 meV. With it, the second pair of levels there lies 46 meV lower than the first, and the third 218 meV lower. The closest fit to one threefold level has a split-off energy of 155 meV. That doesn't count as a value, since the coupling may have carried them past the other edge.", "Without the coupling, the conduction edge isn't a threefold level that lies clear of the other bands, so it gets no split-off energy.", "Spins at the valence edge: the band's two branches lie 2.6 meV apart. Near Γ they part by 2αk, with a linear coefficient α of 0.46 eV Å across [0 0 1] and next to nothing along it. The two branches carry next to no spin. What they have is about 2% of a full spin, and its share on one axis, 50%, doesn't count.", "Spins at the conduction edge: the band's two branches lie 2.3 meV apart. Near Γ they part by 2αk, with a linear coefficient α of 0.56 eV Å across [0 0 1] and next to nothing along it. The spins turn the opposite way to k as k goes round the point, in Dresselhaus's pattern. Their component along any one axis makes up at most 50% of their squared length, with each direction of k weighted by its splitting squared."]}, "run_times": {"this_property": ["r²SCAN single point, 2 runs (8 atoms): 16 s (4×4×4 k-mesh) and 35 s (200 k-points) on 4 vCPUs (Intel Xeon).", "r²SCAN single point with band energies, 2 runs (8 atoms, 128 k-points): 9 s (bands at 3 k-points) and 20 s (bands at 97 k-points) on 4 vCPUs (AMD EPYC).", "r²SCAN+SOC single point with band energies (8 atoms, 75 k-points, with a search for the band edges): 50 s on 16 vCPUs (AMD EPYC).", "Together these used 19 vCPU-minutes."]}}